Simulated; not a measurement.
{"formula": "CeTaV2O6", "space_group": "R3", "property": "effective masses", "method": {"name": "r²SCAN+U without spin–orbit coupling or phonons, as the bare bands' conductivity masses, averaged over each edge's carriers at 300 K", "program": "The DFT code and BoltzTraP2 26.3.1"}, "notes": ["A carrier's mass is the harmonic mean over directions.", "The distance to the next band is the least at one k-point, among the states within 0.1 eV of the edge.", "A density-of-states mass is that of one band with both spins which would hold as many carriers.", "Spin–orbit coupling on its heavy atoms can change the masses markedly.", "The moments are held in their order, which a real crystal may have lost at 300 K. Another order, even of nearly the same energy, can halve or double a heavy mass.", "Values are capped at 50 mₑ. A heavier mass is only rough, and the interpolation's noise can make it far too light.", "These masses can depend strongly on the U, and with the same U two codes differed by a quarter in one of our tests. Real carriers in such a crystal may hop as small polarons, which are left out.", "Coordinates of k are in the reciprocal axes of the conventional cell.", "The remaining notes are on the crystal's structure and ground state.", "In our tests on oxides, the gap in r²SCAN with a U missed measured ones by 0.5 eV on average, and was about as often too wide as too narrow.", "r²SCAN+U can choose the wrong magnetic order, or give one to a crystal that really has none."], "caution": "Some of these results are doubtful; see the notes after them.", "structure": {"cell": {"a": 5.426, "c": 14.6}, "sites": [["Ce", "3a", 0, 0, 0], ["Ta", "3a", 0, 0, 0.4832], ["V", "3a", 0, 0, 0.2825], ["V", "3a", 0, 0, 0.7876], ["O", "9b", 0.0053, 0.3455, 0.2076], ["O", "9b", 0.0457, 0.7485, 0.3855]], "relaxed_in": "r²SCAN+U (U = 1 eV on Ce and 1 eV on V)", "starting_structure": "a calculated one from the Alexandria database"}, "values": {"electron_mass_mₑ": 5.2, "electron_masses_by_direction_mₑ": {"in the ab plane": 6.0, "along c": 4.0}, "electron_density_of_states_mass_mₑ": 7.9, "effective_density_of_conduction_states_at_300_K_per_cm3": 5.6e+20, "conduction_bottom_at": "near k = (0.53, −0.39, 1)", "distance_to_the_next_conduction_band_of_its_spin_eV": 0.12, "distance_to_the_conduction_bottom_of_the_other_spin_eV": 0.11, "hole_mass_mₑ": "over 50", "hole_masses_by_direction_mₑ": {"in the ab plane": "over 50", "along c": "over 50"}, "hole_density_of_states_mass_mₑ": 30, "effective_density_of_valence_states_at_300_K_per_cm3": 4.1e+21, "valence_top_at": "near k = (0.26, 0.36, 1.03)", "distance_to_the_next_valence_band_of_its_spin_eV": 0.46, "distance_to_the_valence_top_of_the_other_spin_eV": 0.22}, "ground_state": {"method": "r²SCAN+U", "program": "dft", "energy_above_hull_meV_per_atom": 61, "magnetic_order": "ferrimagnetic"}, "notes_on_the_results": {"notes": ["The valence band comes within 0.02 eV of its top at a point near k = (0.53, −0.39, 1) too.", "Holes, whose edge lies at a point near k = (0.26, 0.36, 1.03): 74 mₑ in the ab plane and 140 along c, with a harmonic mean of 89. Their band comes within 0.02 eV of that edge at a point near k = (0.53, −0.39, 1), where the gap counts as direct. Their density-of-states mass, that of one band with both spins which would hold as many carriers as all their valleys do, is 30.1 mₑ. At the edge's own wavevector, the next band of its spin lies 0.58 eV lower. Among the states within 0.1 eV of the edge, that vertical distance falls to about 0.46 eV. The other spin's edge lies about 0.22 eV lower.", "HSE06 puts the conduction bottom near k = (0.5, −0.25, 0.75), so the electrons' masses may differ from these.", "HSE06 puts the valence top near k = (0.25, 0.25, 1.5), so the holes' masses may differ from these.", "The gap of these bands, 1.60 eV, is well under HSE06's, 2.78, but HSE06 can overstate the gaps of such compounds, so either may be the nearer.", "The conduction band may be cerium's 4f, which r²SCAN misplaces."], "on_the_method": {"known_error": "We have no test on magnets or on bands as narrow as its electrons' and holes', whose masses depend strongly on the functional and the U, and whose real carriers often hop as small polarons."}}, "run_times": {"this_property": ["r²SCAN+U single point with band energies, 5 runs (10 atoms, 7×7×7 k-mesh, spin-polarised): from 25 s (bands at 2 k-points) to 82 s (bands at 320 k-points) on 16 vCPUs (Intel Xeon), summing to 3.9 min.", "BoltzTraP2, band interpolation and Boltzmann transport (10 atoms, 11 bands, 344 irreducible k-points): 11 s on 4 vCPUs (Intel Xeon).", "Together these used 63 vCPU-minutes."]}}